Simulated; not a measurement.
{"formula": "AgCoF4", "space_group": "P-1", "property": "Bader charges", "method": {"name": "r²SCAN+U (U = 2.3 eV on Co), with Bader's analysis of the density", "program": "our DFT code", "known_error": "In our tests on over 100 crystals, our DFT code's and VASP's mean charges of an element differed by 0.01 e in the median, and by about 0.3 e at most, in perchlorates, where our DFT code's match a calculation with all the electrons."}, "notes": ["Sites are numbered by element in the order of the structure's list, and are given only where an element's atoms differ by 0.05 e or more.", "A Bader charge is not an oxidation state: in a salt it's usually smaller, and in an alloy it also counts how the atoms share the space.", "Our own script averages the atoms' charges, and gives any maximum of the density on a bond between two like atoms of a non-metal or metalloid to those atoms.", "The remaining notes are on the crystal's structure and ground state.", "In our tests on five chlorides and bromides, the gap in r²SCAN with a U was up to 1.5 eV too narrow. We have tested no fluoride, whose gap may be several eV too narrow.", "r²SCAN+U can choose the wrong magnetic order, or give one to a crystal that really has none.", "With a U, an order of the d orbitals can distort a crystal far more than it really does."], "values": {"mean_charges_e": {"Ag": 0.9, "Co": 1.92, "F": -0.71}, "charges_of_unlike_sites_e": {"F1": -0.71, "F2": -0.76, "F3": -0.68, "F4": -0.67}, "mean_basin_volumes_Å3": {"Ag": 18.6, "Co": 7.7, "F": 13.5}}, "structure": {"cell": {"a": 3.973, "b": 5.96, "c": 7.038, "alpha": 79.27, "beta": 89.73, "gamma": 89.85}, "sites": [["Ag", "2i", 0.2479, 0.4103, 0.272], ["Co", "2i", 0.2498, 0.1112, 0.8303], ["F", "2i", 0.249, 0.3305, 0.5998], ["F", "2i", 0.2496, 0.9141, 0.1223], ["F", "2i", 0.2505, 0.3537, 0.9558], ["F", "2i", 0.2536, 0.8522, 0.7341]], "relaxed_in": "r²SCAN+U (U = 2.3 eV on Co)", "starting_structure": "a calculated one from the Alexandria database"}, "ground_state": {"method": "r²SCAN+U", "program": "our DFT code", "energy_above_hull_meV_per_atom": 62, "magnetic_order": "antiferromagnetic"}, "notes_on_the_results": {"notes": ["The remaining notes are on the crystal's structure and ground state.", "The crystal's structure is within 0.1 Å of space group P2_1/m.", "The crystal's relaxation began in space group C2/m with 12 atoms in the primitive cell, and didn't keep that symmetry.", "The crystal lies 62 meV per atom above another structure of this formula, one built by analogy with a form of AgPdF₄, in space group P2_1/c."]}, "run_times": {"this_property": ["Our DFT code, r²SCAN+U single point with Bader charges (24 atoms, 120 k-points, spin-polarised): 60 s on 16 vCPUs (AMD EPYC)."]}}